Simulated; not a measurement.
{"formula": "Sc5Ge2Te2", "space_group": "Cmce", "property": "surface energy and work function", "of": {"face": "(0 0 1)", "termination": "2 Sc, with Ge at 0.18 Å beneath it as cut"}, "method": {"name": "r²SCAN on a slab", "program": "dft", "known_error": "In our r²SCAN tests on four faces of Fe and Ni, work functions were 0.25 to 1.0 eV too low, and Fe's mean surface energy matched measurement; other magnets' are untested."}, "notes": ["The slab was started in the crystal's magnetic order, and no other was tried at the face.", "The surface stress is rough: in our test on one face of a metal, it went from 0.8 to 1.9 N/m with the mesh and the thickness.", "The moments are sizes, for each element's outermost atoms, however deep those lie. Each is within a sphere whose radius is about 0.4 of its atom's shortest bond, so a change in that bond at the face changes the value by that alone.", "The cut breaks 11.3 Sc–Ge (2.74 to 2.88 Å), 7.5 Sc–Sc (3.28 Å) and 7.5 Sc–Te (3.01 Å) bonds per nm², for the two new faces together.", "The slab is bare and stoichiometric. A learned potential (PET-OMat) chose its cut and starting positions, from which r²SCAN relaxed it. A reconstruction may have been missed, and no other thickness was tried.", "The values leave out spin–orbit coupling."], "caution": "The crystal's structure or ground state is in some doubt; see the notes after the results.", "structure": {"cell": {"a": 14.33, "b": 7.437, "c": 7.418}, "sites": [["Sc", "4a", 0, 0, 0], ["Sc", "16g", 0.123, 0.1594, 0.3377], ["Ge", "8f", 0, 0.1407, 0.6386], ["Te", "8d", 0.2052, 0, 0]], "relaxed_in": "r²SCAN", "starting_structure": "a calculated one from the Alexandria database", "slab": {"atoms": 36, "thickness_A": 14.8, "surface_cell": {"a": 7.44, "b": 8.07, "gamma": 117.4}}}, "values": {"surface_energy_J_per_m2": 1.12, "work_function_eV": 2.95, "tensile_surface_stress_averaged_over_directions_N_per_m": 0.3, "outer_atoms_move_out_from_slab_middle_A": {"Sc": -0.18}, "moment_within_spheres_of_topmost_atoms_μB": {"Sc": 0.13}, "their_moment_within_spheres_in_the_crystal_μB": {"Sc": 0.21}}, "ground_state": {"method": "r²SCAN", "program": "dft", "energy_above_hull_meV_per_atom": 30, "magnetic_order": "ferromagnetic", "kind_of_order_is_decided_in_this_method": false}, "notes_on_the_results": {"notes": ["Another cut of this face gives 1.06 J/m².", "The remaining notes are on the crystal's structure and ground state.", "The magnetic order is undecided, since the lowest states are too close to rank with confidence. DFT often gives a metal weak moments that the real one lacks, so this one's may not be real."]}, "run_times": {"this_property": ["The learned potential PET-OMat, first guess at the structure, which DFT may not use (18 atoms): 7 s on 4 vCPUs (AMD EPYC).", "The learned potential PET-OMat, screening and relaxations of candidate slabs, 3 runs (at most 96 atoms): from 44 s (1 face) to 3.2 min (14 faces) on 16 vCPUs, summing to 5.2 min.", "r²SCAN relaxation in a fixed cell, 5 runs (spin-polarised, cell with vacuum): from 75 s (36 atoms, 25 k-points, 4 steps) to 7.8 min (72 atoms, 15 k-points, 5 steps) on 16 vCPUs (AMD EPYC), summing to 19 min.", "r²SCAN single point, 10 runs (spin-polarised): from 84 s (18 atoms, 576 k-points) to 9.0 min (72 atoms, 28 k-points, cell with vacuum) on 16 vCPUs, summing to 39 min.", "Together these used 17 vCPU-hours.", "These runs were for 5 cuts of its faces together."]}}